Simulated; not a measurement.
{"formula": "BaTa2N4", "space_group": "Cc", "property": "band gap", "method": {"name": "HSE06, without phonons or spin–orbit coupling, but for the values that name the coupling", "program": "dft", "known_error": "In our tests on 150 semiconductors to which it gave 1 to 4 eV, HSE06 missed the measured gap by 0.3 eV on average, and was up to about 1 eV too narrow in ionic ones."}, "notes": ["HSE06's band edges were sought on its k-mesh, at points where the ground state's bands lie at or near their edges, and where its own levels pointed to a narrower gap. So a place that symmetry doesn't fix is usually taken from those bands, and is only rough.", "The change that spin–orbit coupling makes to the gap is from HSE06 made self-consistent with it.", "Coordinates of k are in the reciprocal axes of the conventional cell."], "caution": "The crystal's structure or ground state is in some doubt; see the notes after the results.", "structure": {"cell": {"a": 8.543, "b": 13.991, "c": 6.14, "beta": 132.33}, "sites": [["Ba", "4a", 0, 0.1111, 0], ["Ta", "4a", 0.0827, 0.4337, 0.7185], ["Ta", "4a", 0.266, 0.2245, 0.7566], ["N", "4a", 0.0222, 0.2399, 0.3421], ["N", "4a", 0.1903, 0.4821, 0.5446], ["N", "4a", 0.2236, 0.3175, 0.9411], ["N", "4a", 0.2824, 0.0967, 0.9079]], "relaxed_in": "r²SCAN", "starting_structure": "a calculated one from the Alexandria database"}, "values": {"band_gap_eV": 3.63, "gap_type": "indirect", "valence_top_at": "Γ", "conduction_bottom_at": "near k = (0.05, 0, 0.43)", "least_direct_gap_eV": 3.71, "least_direct_gap_at": "Γ", "band_gap_with_spin_orbit_eV": 3.59, "least_direct_gap_with_spin_orbit_eV": 3.7}, "ground_state": {"method": "r²SCAN", "program": "dft", "energy_above_hull_meV_per_atom": 34, "band_gap_eV": 2.94, "band_gap_with_spin_orbit_eV": 2.89, "magnetic_order": "none"}, "notes_on_the_results": {"notes": ["The remaining notes are on the crystal's structure and ground state.", "The crystal lies 34 meV per atom above another structure of this formula, one from the Materials Project in space group Pa-3."]}, "run_times": {"this_property": ["HSE06 single point with band energies, 2 runs (14 atoms): 23 s (16 k-points, bands at 2 k-points) and 59 s (32 k-points, bands at 4 k-points) on 16 vCPUs.", "HSE06+SOC single point with band energies (14 atoms, 16 k-points, bands at 2 k-points): 2.7 min on 16 vCPUs (AMD EPYC).", "Together these used 66 vCPU-minutes."]}}